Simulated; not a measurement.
{"formula": "Pt8Zn2Si", "space_group": "C2/m", "property": "band gap", "method": {"name": "HSE06, without phonons or spin–orbit coupling", "program": "dft", "known_error": "In our tests HSE06 closed several narrow gaps, of up to 0.3 eV, and an optical one of 0.75 eV. A zero can also be false where the real crystal has a lower symmetry."}, "structure": {"cell": {"a": 16.253, "b": 3.995, "c": 5.425, "beta": 108.18}, "sites": [["Pt", "4i", 0.109, 0, 0.4219], ["Pt", "4i", 0.1404, 0, 0.9588], ["Pt", "4i", 0.2844, 0, 0.6988], ["Pt", "4i", 0.4832, 0, 0.2463], ["Zn", "4i", 0.3143, 0, 0.2543], ["Si", "2a", 0, 0, 0]], "relaxed_in": "r²SCAN", "starting_structure": "a calculated one from the Alexandria database"}, "values": {"band_gap_eV": 0.0, "band_gap_with_spin_orbit_eV": null}, "ground_state": {"method": "r²SCAN", "program": "dft", "energy_above_hull_meV_per_atom": 83, "band_gap_eV": 0.0, "band_gap_with_spin_orbit_eV": 0.0, "magnetic_order": "none"}, "notes_on_the_results": {"notes": ["HSE06 with spin–orbit coupling wasn't run, since so plain a metal would have no gap with it either."]}, "run_times": {"this_property": ["HSE06 single point with band energies (11 atoms, 135 k-points, bands at 16 k-points): 71 s on 16 vCPUs (Intel Xeon)."]}}